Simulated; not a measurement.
{"formula": "NiPt3Cu4", "space_group": "Immm", "property": "orbital make-up of the electronic states", "method": {"name": "r²SCAN, with Löwdin's projections of the states", "program": "our DFT code", "known_error": "In our tests on 61 crystals, our DFT code and VASP agreed within 0.05 eV on a centre and 1 point on a share nine times in ten, but another choice of orbitals often changes a share by 10 to 60% of itself, and typically moves a centre by 0.1 eV, or by 0.3 for an early metal's d and 0.7 for a metal's p."}, "notes": ["Our DFT code projects the states on free atoms' orbitals, made orthogonal by Löwdin's method, and our own script averages over energy, so counts and shares are approximate.", "A shell's centre is the mean energy of the middle 80% of its filled states, over all its element's atoms, and its marks are the means around their 10% and 90% points. Its count includes its share of the bonds, so a formally empty shell has one too.", "Energies are from the Fermi level, and states are counted down to −12 eV. A shell may have gaps between its marks, so its centre is a mean and needn't be a level. Weight in a distant band can pull a mark far out, and the centre too.", "Densities of states are of both spins, and are converged to about 5%, except beside narrow peaks and in dips. Those at the Fermi level are averaged over about 0.1 eV, so beside a steep edge they take in its tail.", "The rest of the states lies in shells that aren't named, such as most elements' outer s, or in no orbital, as between the atoms. Most metals' empty p shells aren't projected on, so their neighbours' counts and shares take in part of that weight.", "These states are calculated without spin–orbit coupling, which would split Pt 5d.", "The remaining notes are on the crystal's structure and ground state.", "r²SCAN can give a metal moments that are too large, or that the real one lacks, and can choose the wrong order."], "caution": "The crystal's structure or ground state is in some doubt; see the notes after the results.", "values": {"filled_shells": {"Ni 3d": {"electrons_per_atom": 8.7, "centre_eV": -2.1, "lower_mark_eV": -4.4, "upper_mark_eV": -0.6}, "Pt 5d": {"electrons_per_atom": 9.2, "centre_eV": -3.33, "lower_mark_eV": -5.6, "upper_mark_eV": -0.8}, "Cu 3d": {"electrons_per_atom": 9.8, "centre_eV": -2.63, "lower_mark_eV": -4.5, "upper_mark_eV": -1.2}}, "states_at_the_fermi_level_per_eV_per_atom": 0.57, "mean_states_per_eV_per_atom_in_ranges_from_the_fermi_level": {"−1.5 to 0 eV": 1.39, "−0.3 to 0 eV": 0.62, "0 to 0.3 eV": 0.45, "0 to 1.5 eV": 0.39}, "shares_at_the_fermi_level_percent": {"Pt 5d": 44, "Ni 3d": 25, "Cu 3d": 14, "the rest": 17}, "states_at_the_fermi_level_per_eV_per_atom_of_its_element": {"Ni 3d": 1.12, "Pt 5d": 0.67, "Cu 3d": 0.16}}, "structure": {"cell": {"a": 3.638, "b": 3.802, "c": 14.971}, "sites": [["Ni", "2a", 0, 0, 0], ["Pt", "2c", 0.5, 0.5, 0], ["Pt", "4j", 0.5, 0, 0.1291], ["Cu", "4i", 0, 0, 0.2508], ["Cu", "4j", 0.5, 0, 0.37]], "relaxed_in": "r²SCAN", "starting_structure": "a calculated one from the Alexandria database"}, "ground_state": {"method": "r²SCAN", "program": "our DFT code", "energy_above_hull_meV_per_atom": 31, "magnetic_order": "antiferromagnetic", "kind_of_order_is_decided_in_this_method": false}, "notes_on_the_results": {"notes": ["Within 1.5 eV of the Fermi level the density of states, per eV and atom and averaged over about 0.1 eV, is highest (2.20) at −1.40 eV. Within 1.5 eV of the Fermi level it is lowest (0.27) at the upper end of that range.", "The remaining notes are on the crystal's structure and ground state.", "The magnetic order is undecided, since the lowest states are too close to rank with confidence.", "In its magnetic order, a distortion shifts atoms by up to 0.01 Å, which is averaged out in the structure that is given."]}, "run_times": {"this_property": ["Our DFT code, r²SCAN single point with density of states (16 atoms, 500 k-points, 3,240-point k-mesh for the density of states, spin-polarised): 4.3 min on 16 vCPUs (AMD EPYC)."]}}